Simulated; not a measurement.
{"formula": "Y3GeS2", "space_group": "Immm", "property": "plasma frequency and Fermi velocity", "method": {"name": "r²SCAN", "program": "The DFT code and BoltzTraP2 26.3.1", "known_error": "In our tests on 28 metals, its plasma frequencies missed the measured ones by 13% in the median and were mostly too high, most of all in the magnets Fe and FeSn, at 1.7 and 2.6 times the measured."}, "notes": ["BoltzTraP2 interpolated the bands from 639 irreducible k-points. The sums over the Fermi surface are at 300 K, without spin–orbit coupling. The plasma frequency is Drude's, unscreened. All electrons are taken to have one mean free path λ, which isn't calculated. Correlations that make electrons heavier are left out."], "values": {"plasma_frequency_eV": 4.1, "rms_fermi_velocity_1e5_m_per_s": 7.66, "resistivity_times_mean_free_path_1e-16_ohm_m2": 22.7, "lowest_plasma_frequency_eV": 3.8, "highest_plasma_frequency_eV": 4.38, "resistivity_times_mean_free_path_along_best_axis_1e-16_ohm_m2": 20.6, "resistivity_times_mean_free_path_along_worst_axis_1e-16_ohm_m2": 25.7}, "structure": {"cell": {"a": 4.019, "b": 5.655, "c": 12.005}, "sites": [["Y", "2a", 0, 0, 0], ["Y", "4i", 0, 0, 0.3346], ["Ge", "2d", 0.5, 0, 0.5], ["S", "4j", 0.5, 0, 0.167]], "relaxed_in": "r²SCAN", "starting_structure": "a calculated one from the Alexandria database"}, "ground_state": {"method": "r²SCAN", "program": "dft", "energy_above_hull_meV_per_atom": 0, "magnetic_order": "none"}, "notes_on_the_results": {"notes": ["The plasma frequency is 4.38 eV along b, 4.10 along c and 3.80 along a, with a root mean square of 4.10. On their own k-mesh, these sums have 0.25 states per eV and atom at the Fermi level.", "The resistivity times λ is 20.6 × 10⁻¹⁶ Ω m² along b, 22.5 along c and 25.7 along a, with a harmonic mean of 22.7."]}, "run_times": {"this_property": ["r²SCAN single point with band energies (6 atoms, 320 k-points, bands at 98 k-points): 13 s on 4 vCPUs (AMD EPYC).", "r²SCAN single point with band energies, 4 runs (6 atoms, 320 k-points): from 8 s (bands at 249 k-points) to 14 s (bands at 639 k-points) on 16 vCPUs (AMD EPYC), summing to 41 s.", "BoltzTraP2, band interpolation and Boltzmann transport, 3 runs (6 atoms, 4 bands): from 6 s (98 irreducible k-points) to 9 s (639 irreducible k-points) on 4 vCPUs (Intel Xeon), summing to 21 s.", "Together these used 13 vCPU-minutes."]}}